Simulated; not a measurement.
{"formula": "Ge(SeO3)2", "space_group": "Pa-3", "property": "electronic permittivity and Born charges", "method": {"name": "HSE06 perturbation theory, with the ions held, on the structure from r²SCAN", "program": "dft", "known_error": "In our tests of HSE06 on 19 crystals without moments, the electronic permittivity was typically 2% from the measured one, and at worst 35% too low."}, "notes": ["The indices and the reflectance, at normal incidence, hold well below the gap and above the vibrations, and the polarisability is by Clausius and Mossotti's relation.", "Tensors have x along a and y in the plane of a and b, and a Born tensor is that of the atom at its site's listed position, with a row for each direction of the field.", "The structure's stability wasn't tested in HSE06.", "The remaining notes are on the crystal's structure and ground state.", "The gap in r²SCAN is typically 20 to 30% too narrow, by our tests."], "caution": "The crystal's structure or ground state is in some doubt; see the notes after the results.", "structure": {"cell": {"a": 7.799}, "sites": [["Ge", "4a", 0, 0, 0], ["Se", "8c", 0.3297, 0.3297, 0.3297], ["O", "24d", 0.0279, 0.7384, 0.4699]], "relaxed_in": "r²SCAN", "starting_structure": "a calculated one from the Materials Project"}, "values": {"electronic_permittivity": 3.37, "refractive_index": 1.84, "principal_refractive_indices": [1.837, 1.837, 1.837], "birefringence": 0.0, "reflectance_below_the_gap": 0.087, "electronic_polarisability_Å3_per_formula_unit": 12.5, "electronic_permittivity_tensor": [[3.37, 0, 0], [0, 3.37, 0], [0, 0, 3.37]], "born_charges_e": [{"site": "Ge", "mean": 4.65, "tensor": [[4.65, -0.89, 0.6], [0.6, 4.65, -0.89], [-0.89, 0.6, 4.65]]}, {"site": "Se", "mean": 2.97, "tensor": [[2.97, -0.58, -0.58], [-0.58, 2.97, -0.58], [-0.58, -0.58, 2.97]]}, {"site": "O", "mean": -1.77, "tensor": [[-1.5, -0.56, 0.49], [-0.83, -2.18, 0.89], [0.6, 0.61, -1.62]]}]}, "ground_state": {"method": "r²SCAN", "program": "dft", "energy_above_hull_meV_per_atom": 5, "magnetic_order": "none"}, "notes_on_the_results": {"notes": ["The remaining notes are on the crystal's structure and ground state.", "The crystal lies 5 meV per atom above another structure of this formula, one from the Materials Project in space group P2_1/c."]}, "run_times": {"this_property": ["HSE06 single point (36 atoms, 2×2×2 k-mesh): 22 s on 16 vCPUs (AMD EPYC).", "HSE06 DFPT permittivity and Born charges with their ground state (36 atoms, 2×2×2 k-mesh): 8.2 min on 16 vCPUs (AMD EPYC).", "Together these used 2.3 vCPU-hours."]}}